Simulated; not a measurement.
{"material": "amorphous SiO₂/largely crystalline HfO₂ with an oxide layer of 75% Al and 25% W", "family": "dipole layers between amorphous silica and largely crystalline hafnia", "design": {"dopant": "W", "codopant": "Al", "share": 75}, "added_cations_1e14_per_cm2": {"Al": 5.44, "W": 1.81}, "method": "Learned potentials made this structure. NEP89 quenched the two films, and PET-MAD relaxed them, and then, with every mass set to 25 u, melted the middle of the stack at 5000 K, held it at 3200 K for 4.5 ps, cooled it to 1400 K in 9 ps and then to 100 K, and relaxed it. r²SCAN at 500 eV (PAW, Γ point, dipole correction) then relaxed it for up to 12 steps, towards 0.12 eV/Å. Atoms tagged 0 stayed where the potentials put them, and those tagged 2 moved as one body. The undoped stacks' and crystalline oxides' values were calculated beforehand in the DFT code, with the same PAW files. A threshold shift is the vacuum step of a blank, which is the same stack with a layer of HfO₂, less this stack's.", "check_against_measurements": "This method missed its check: for six elements, differences between mean shifts were 0.32 V off, where 0.25 was allowed and predicting no change gives 0.44. That supports a large change's direction, and not its size. The other quantities are unchecked. Measured with Al alone, in other stacks: +40 mV for each 10¹⁴/cm² (Suarez-Segovia et al., IEEE Electron Device Letters), and +0.12 V for 0.56 nm of its oxide (Zheng et al., IEEE Transactions on Electron Devices, 2022). No measured shift was compared for W.", "limits": "There is no silicon channel, gate metal or fixed charge, and the layer was put at the interface by hand. The potentials have no explicit long-range electrostatics. PET-MAD's energies favour large dipoles more than r²SCAN's do, so it probably exaggerates differences between layers. The slab's free faces can set its gap. The melt's height is fixed by an assumed volume for each oxide, which the added thickness mostly repeats.", "note": "This is one small glass. Its step scatters from glass to glass by 0.6 to 1.2 V, depending on the layer, so only the mean of many is a prediction. A state's shares are as the DFT code divides it among the atoms, and another division would give other shares.", "zero_of_the_shifts": "The blank only adds HfO₂ to HfO₂, which should shift nothing, yet its vacuum step lies 0.26 ± 0.05 V from that of the stack with no layer, for an unknown cause. So the zero of these shifts is unsure by about that much, and those from the blank were mostly more negative than the measured ones.", "threshold_shift_of_all_cells_V": {"mean": 0.065, "standard_error": 0.077, "cells": 125, "mean_from_the_stack_with_no_layer": 0.329}, "r2SCAN": {"vacuum_step_hafnia_less_silica_eV": -2.968, "slab_gap_eV": 3.225, "highest_filled_state_shares": {"O": 0.97, "Si": 0.03, "Hf": 0.0, "Al": 0.0, "W": 0.0}, "lowest_empty_state_shares": {"O": 0.39, "Si": 0.0, "Hf": 0.04, "Al": 0.02, "W": 0.55}, "threshold_shift_V": 1.127, "largest_force_left_eV_per_angstrom": 0.073, "dopants": {"Al": {"effective_coordination_number": 4.22, "oxygen_bond_angstrom": 1.792, "share_of_its_oxygens_on_Si": 0.43, "share_of_its_oxygens_on_Hf": 0.43}, "W": {"effective_coordination_number": 4.25, "oxygen_bond_angstrom": 1.818, "share_of_its_oxygens_on_Si": 0.11, "share_of_its_oxygens_on_Hf": 0.33}}, "Si_O_Si_bridges": 43, "oxygens_on_one_Si": 10, "O_O_bonds": 0}, "structure_from_the_learned_potentials": {"cell_angstrom": [10.5, 10.5, 29.0], "elements": "O Si O Si O O Si Si O Si O Si O O O O Si O O O O Si Si O O O Si O O O O O Si O O O O Si O O O O Si O O Si Si Si O O O Si O O Si O O O O O O Si Si O O O O O Si Si Si Si O Hf O O Hf O O O Hf Hf O O O Hf O Hf O Hf O O Hf O O O O Hf O O O O O Hf Hf O O Hf Hf O O Hf Hf O Hf O O Hf O O O O O O O O Hf O Hf O Hf O O O O O O Hf O O O Hf Hf Hf Al O O O O W O O O Al O O Al Al O Al O W O O Al O O", "tags": "00111000011111000101011110011001010101110110101111110011011000000000001111222222211212111121222212111111212122222222212111122221112212121111211111111111111111111111111", "positions_angstrom": [[10.264, 2.8, 5.352], [2.263, 7.018, 6.897], [2.238, 4.617, 12.725], [5.414, 2.081, 13.627], [3.676, 7.58, 10.918], [3.798, 2.827, 8.142], [10.419, 5.594, 7.392], [8.931, 3.667, 5.861], [3.517, 6.931, 5.894], [4.239, 8.877, 11.719], [5.24, 1.818, 9.763], [3.783, 2.47, 9.712], [7.637, 3.878, 11.115], [5.29, 9.66, 10.721], [2.628, 7.058, 8.477], [5.298, 7.05, 7.718], [6.586, 6.3, 8.31], [7.834, 5.546, 16.468], [7.691, 7.498, 8.375], [8.806, 6.313, 10.435], [1.378, 5.684, 6.714], [10.335, 1.937, 10.973], [8.155, 9.45, 15.198], [9.285, 2.246, 9.744], [0.389, 0.422, 10.774], [4.754, 1.205, 6.2], [3.985, 2.627, 6.537], [7.245, 0.963, 10.667], [6.34, 2.767, 19.017], [5.816, 10.239, 8.171], [1.142, 0.468, 5.982], [3.042, 9.872, 12.208], [9.658, 3.0, 8.422], [2.282, 1.868, 13.188], [2.437, 2.69, 5.989], [4.676, 1.34, 12.387], [10.167, 6.987, 8.169], [7.461, 5.505, 10.997], [3.406, 3.845, 10.471], [5.532, 1.086, 14.873], [7.506, 3.908, 5.075], [1.322, 8.398, 10.434], [5.941, 0.369, 9.803], [3.308, 9.922, 7.292], [2.075, 5.35, 18.009], [5.055, 7.336, 6.13], [0.422, 9.592, 9.837], [9.041, 7.431, 9.264], [6.361, 5.73, 9.804], [6.891, 2.35, 13.034], [9.426, 8.928, 9.749], [2.011, 4.357, 11.177], [1.452, 8.335, 6.389], [1.031, 9.946, 8.389], [2.337, 7.192, 10.068], [2.873, 1.355, 10.501], [5.306, 8.948, 5.907], [1.664, 5.784, 10.493], [7.022, 6.277, 12.343], [5.923, 6.235, 5.265], [10.247, 4.506, 8.574], [1.723, 9.815, 6.967], [6.281, 4.722, 5.836], [6.855, 5.044, 7.325], [4.933, 3.802, 5.908], [8.547, 2.899, 7.244], [9.44, 5.187, 6.171], [0.447, 2.175, 7.837], [0.943, 2.064, 6.268], [4.836, 10.209, 6.865], [3.116, 1.002, 12.104], [7.696, 2.284, 11.625], [4.035, 5.112, 20.146], [9.489, 1.177, 19.835], [0.655, 6.303, 23.862], [0.65, 8.745, 23.923], [9.405, 2.357, 23.501], [2.401, 6.352, 21.903], [4.151, 6.302, 23.86], [2.402, 1.105, 21.919], [2.401, 7.598, 23.492], [3.934, 9.238, 18.312], [2.387, 4.408, 15.37], [9.401, 9.077, 22.11], [4.162, 7.658, 19.695], [5.904, 2.357, 23.501], [4.002, 10.309, 20.235], [5.776, 0.932, 19.728], [0.734, 7.678, 20.117], [2.428, 6.532, 19.687], [5.899, 6.356, 21.902], [7.581, 5.404, 19.965], [0.654, 4.939, 22.385], [2.402, 3.823, 22.104], [7.653, 8.745, 23.925], [0.652, 3.501, 23.92], [7.683, 0.352, 20.242], [9.402, 7.601, 23.494], [9.086, 2.92, 19.017], [6.56, 7.206, 17.916], [7.99, 8.003, 20.045], [7.089, 9.975, 16.404], [0.67, 5.121, 20.224], [9.488, 6.452, 19.821], [4.152, 10.191, 22.401], [9.472, 10.293, 18.268], [9.405, 6.353, 21.906], [0.676, 9.106, 18.693], [7.653, 10.193, 22.404], [5.904, 3.827, 22.106], [7.654, 1.059, 23.878], [2.403, 2.354, 23.501], [0.652, 10.191, 22.402], [9.406, 3.823, 22.102], [7.656, 4.939, 22.383], [0.656, 1.058, 23.878], [4.15, 8.743, 23.922], [7.678, 4.118, 18.088], [4.154, 1.057, 23.877], [0.746, 2.366, 20.044], [2.594, 2.89, 18.387], [5.909, 6.976, 14.99], [4.105, 6.43, 16.591], [5.903, 9.081, 22.114], [7.656, 3.502, 23.916], [5.903, 1.109, 21.919], [5.902, 7.599, 23.492], [9.811, 3.122, 14.506], [7.872, 8.929, 18.094], [7.977, 2.669, 16.545], [4.152, 4.939, 22.384], [2.401, 9.078, 22.11], [4.22, 2.284, 20.222], [9.403, 1.104, 21.92], [0.645, 10.378, 20.288], [7.65, 6.304, 23.856], [4.923, 8.308, 13.142], [0.65, 3.743, 18.582], [9.626, 5.196, 18.116], [2.229, 10.432, 18.282], [4.152, 3.5, 23.917], [6.162, 7.195, 19.904], [2.474, 1.317, 19.794], [4.415, 3.701, 18.81], [5.432, 0.154, 16.246], [8.722, 8.21, 16.095], [9.18, 0.256, 15.112], [4.559, 3.369, 14.065], [0.216, 2.377, 16.964], [2.292, 6.013, 16.11], [2.252, 7.936, 18.035], [4.416, 9.171, 16.221], [2.647, 7.263, 14.805], [2.845, 3.455, 13.821], [4.868, 0.708, 17.824], [9.628, 7.676, 18.164], [4.324, 7.834, 15.013], [9.326, 6.524, 16.696], [0.48, 6.335, 16.065], [6.568, 7.532, 13.423], [9.223, 1.947, 12.14], [9.433, 2.033, 15.74], [6.023, 9.322, 19.005], [7.59, 8.914, 13.822], [6.05, 6.118, 16.555], [5.713, 4.643, 17.535], [0.861, 3.191, 10.96]]}, "structure_after_r2SCAN": {"cell_angstrom": [10.5, 10.5, 29.0], "elements": "O Si O Si O O Si Si O Si O Si O O O O Si O O O O Si Si O O O Si O O O O O Si O O O O Si O O O O Si O O Si Si Si O O O Si O O Si O O O O O O Si Si O O O O O Si Si Si Si O Hf O O Hf O O O Hf Hf O O O Hf O Hf O Hf O O Hf O O O O Hf O O O O O Hf Hf O O Hf Hf O O Hf Hf O Hf O O Hf O O O O O O O O Hf O Hf O Hf O O O O O O Hf O O O Hf Hf Hf Al O O O O W O O O Al O O Al Al O Al O W O O Al O O", "tags": "00111000011111000101011110011001010101110110101111110011011000000000001111222222211212111121222212111111212122222222212111122221112212121111211111111111111111111111111", "positions_angstrom": [[10.264, 2.8, 5.352], [2.263, 7.018, 6.897], [2.26, 4.488, 12.717], [5.51, 1.943, 13.551], [3.723, 7.457, 10.865], [3.798, 2.827, 8.142], [10.419, 5.594, 7.392], [8.931, 3.667, 5.861], [3.517, 6.931, 5.894], [4.318, 8.741, 11.643], [5.292, 1.772, 9.764], [3.826, 2.404, 9.692], [7.677, 3.734, 10.943], [5.35, 9.554, 10.668], [2.628, 7.058, 8.477], [5.298, 7.05, 7.718], [6.586, 6.3, 8.31], [7.991, 5.1, 16.181], [7.691, 7.498, 8.375], [8.827, 6.225, 10.364], [1.378, 5.684, 6.714], [10.383, 1.858, 10.928], [8.35, 9.109, 14.986], [9.322, 2.163, 9.71], [0.452, 0.349, 10.781], [4.754, 1.205, 6.2], [3.985, 2.627, 6.537], [7.302, 0.839, 10.6], [6.54, 2.232, 18.68], [5.816, 10.239, 8.171], [1.142, 0.468, 5.982], [3.129, 9.72, 12.17], [9.658, 3.0, 8.422], [2.36, 1.698, 13.134], [2.437, 2.69, 5.989], [4.757, 1.156, 12.355], [10.167, 6.987, 8.169], [7.515, 5.355, 10.889], [3.454, 3.749, 10.502], [5.673, 0.964, 14.814], [7.506, 3.908, 5.075], [1.352, 8.335, 10.435], [5.969, 0.304, 9.77], [3.308, 9.922, 7.292], [2.273, 4.814, 17.815], [5.055, 7.336, 6.13], [0.452, 9.53, 9.831], [9.043, 7.404, 9.254], [6.364, 5.685, 9.783], [6.957, 2.262, 12.93], [9.45, 8.877, 9.787], [2.046, 4.273, 11.16], [1.452, 8.335, 6.389], [1.031, 9.946, 8.389], [2.349, 7.12, 10.058], [2.948, 1.238, 10.459], [5.306, 8.948, 5.907], [1.699, 5.704, 10.487], [7.127, 6.001, 12.292], [5.923, 6.235, 5.265], [10.247, 4.506, 8.574], [1.723, 9.815, 6.967], [6.281, 4.722, 5.836], [6.855, 5.044, 7.325], [4.933, 3.802, 5.908], [8.547, 2.899, 7.244], [9.44, 5.187, 6.171], [0.447, 2.175, 7.837], [0.943, 2.064, 6.268], [4.836, 10.209, 6.865], [3.197, 0.847, 12.045], [7.753, 2.172, 11.514], [4.246, 4.542, 19.858], [9.7, 0.648, 19.513], [0.85, 5.694, 23.548], [0.845, 8.136, 23.61], [9.599, 1.748, 23.187], [2.596, 5.743, 21.59], [4.345, 5.693, 23.547], [2.597, 0.496, 21.606], [2.596, 6.989, 23.179], [4.143, 8.699, 17.994], [2.514, 4.141, 15.302], [9.596, 8.468, 21.797], [4.335, 7.115, 19.378], [6.099, 1.748, 23.187], [4.194, 9.757, 19.946], [5.972, 0.413, 19.438], [0.932, 7.111, 19.782], [2.639, 5.972, 19.422], [6.093, 5.747, 21.589], [7.775, 4.854, 19.656], [0.849, 4.331, 22.072], [2.597, 3.214, 21.79], [7.848, 8.136, 23.612], [0.847, 2.893, 23.606], [7.893, -0.219, 19.883], [9.596, 6.992, 23.18], [9.28, 2.406, 18.729], [6.772, 6.737, 17.648], [8.143, 7.468, 19.806], [7.286, 9.645, 16.193], [0.824, 4.546, 19.949], [9.667, 5.892, 19.513], [4.347, 9.582, 22.088], [9.703, 9.777, 17.96], [9.6, 5.744, 21.593], [0.851, 8.554, 18.371], [7.848, 9.584, 22.09], [6.098, 3.218, 21.792], [7.848, 0.451, 23.565], [2.597, 1.746, 23.188], [0.847, 9.583, 22.088], [9.601, 3.214, 21.788], [7.85, 4.33, 22.069], [0.85, 0.449, 23.564], [4.345, 8.134, 23.608], [7.869, 3.609, 17.756], [4.348, 0.448, 23.563], [0.956, 1.8, 19.737], [2.792, 2.326, 18.088], [6.083, 6.668, 14.792], [4.32, 6.102, 16.405], [6.098, 8.472, 21.8], [7.85, 2.893, 23.602], [6.098, 0.5, 21.606], [6.096, 6.99, 23.179], [10.211, 2.797, 14.308], [8.03, 8.482, 17.858], [8.235, 2.246, 16.202], [4.347, 4.33, 22.071], [2.596, 8.469, 21.797], [4.42, 1.757, 19.946], [9.598, 0.495, 21.607], [0.833, 9.8, 19.984], [7.845, 5.696, 23.543], [5.042, 8.098, 13.02], [0.86, 3.208, 18.291], [9.826, 4.676, 17.794], [2.425, 9.844, 18.0], [4.346, 2.891, 23.604], [6.352, 6.635, 19.611], [2.692, 0.761, 19.48], [4.612, 3.142, 18.484], [5.616, -0.181, 16.014], [8.858, 7.816, 15.844], [9.437, -0.153, 14.844], [4.641, 3.225, 13.971], [0.446, 1.819, 16.72], [2.455, 5.782, 15.977], [2.411, 7.356, 17.642], [4.613, 8.836, 15.946], [2.819, 6.949, 14.614], [2.919, 3.283, 13.735], [4.997, 0.25, 17.606], [9.73, 7.17, 17.91], [4.498, 7.492, 14.778], [9.456, 6.096, 16.405], [0.643, 6.043, 15.876], [6.691, 7.309, 13.258], [9.263, 1.855, 12.088], [9.714, 1.629, 15.428], [6.174, 8.823, 18.721], [7.714, 8.678, 13.61], [6.212, 5.681, 16.281], [5.891, 4.19, 17.27], [0.905, 3.109, 10.916]]}, "run_times": ["melt and quench of 2 cells with the learned potential PET-MAD, 64 runs (167 atoms): 2,477 to 5,431 s each on 4 vCPUs (AMD EPYC, Intel Xeon).", "r²SCAN relaxation, 128 runs (167 atoms): 90 to 1,024 s each on 16 vCPUs (AMD EPYC, Intel Xeon).", "HSE06 single point, 4 runs (167 atoms): 403 to 511 s each on 16 vCPUs (AMD EPYC)."]}